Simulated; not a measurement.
{"formula": "GaAs", "space_group": "Pa-3", "property": "shifts of the vibrations at Γ with pressure", "method": {"name": "harmonic modes at Γ, from force constants by perturbation theory in r²SCAN, in cells with 2% less and more volume, with the shape and atoms relaxed", "program": "The DFT code, with our own scripts for the modes and their slopes", "known_error": "In our only test on a metal, Sb, the slope was nearly twice the measured one, while in 14 insulators without moments, half of 62 measured slopes, all under 10 cm⁻¹ per GPa, were met within 0.4."}, "notes": ["A Grüneisen parameter is −d ln ν/d ln V, and a slope is that times the frequency over the bulk modulus, both at zero pressure and 0 K.", "In our tests, two codes' Grüneisen parameters differed by up to 0.15 for lines above 170 cm⁻¹, and mostly by up to 0.4 for those from 90 to 150, and none under 90 was compared. For a line near 90 cm⁻¹ that pressure softens fast, they were −5.9 and −4.4.", "In our tests on 20 non-magnetic metals in r²SCAN, 1.5 times the k-points along each axis changed the highest line's Grüneisen parameter by 3% or less in 18, and by 10 and 14% in the other two.", "The k-points can move a metal's low modes far: in our tests a denser mesh raised one by half in one metal, and made a large imaginary one real in another."], "caution": "Some of these results are doubtful; see the notes after them.", "structure": {"cell": {"a": 6.961}, "sites": [["Ga", "8c", 0.1573, 0.1573, 0.1573], ["As", "8c", 0.3574, 0.3574, 0.3574]], "relaxed_in": "r²SCAN", "starting_structure": "a calculated one from the Open Quantum Materials Database"}, "values": {"highest_mode_slope_cm-1_per_GPa": 2.9, "highest_mode_gruneisen_parameter": 0.78, "least_gruneisen_parameter_of_modes_from_50_cm-1": -0.3, "modes": [{"frequency_cm-1": 72, "symmetry": "Ag", "allowed_in": "Raman", "gruneisen_parameter": 0.5, "slope_cm-1_per_GPa": 0.5, "kinetic_energy_and_motion": "Ga 51%, As 49%"}, {"frequency_cm-1": 76, "symmetry": "Eg", "allowed_in": "Raman", "gruneisen_parameter": 0.2, "slope_cm-1_per_GPa": 0.2, "kinetic_energy_and_motion": "Ga 58%, As 42%"}, {"frequency_cm-1": 91, "symmetry": "Tu", "allowed_in": "infrared", "gruneisen_parameter": 0.0, "slope_cm-1_per_GPa": 0.0, "kinetic_energy_and_motion": "Ga 59%, As 41%"}, {"frequency_cm-1": 91, "symmetry": "Tg", "allowed_in": "Raman", "gruneisen_parameter": 1.0, "slope_cm-1_per_GPa": 1.3, "kinetic_energy_and_motion": "Ga 65%, As 35%"}, {"frequency_cm-1": 94, "symmetry": "Tg", "allowed_in": "Raman", "gruneisen_parameter": 0.1, "slope_cm-1_per_GPa": 0.2, "kinetic_energy_and_motion": "Ga 53%, As 47%"}, {"frequency_cm-1": 103, "symmetry": "Eu", "allowed_in": "neither Raman nor infrared", "gruneisen_parameter": 0.6, "slope_cm-1_per_GPa": 0.9, "kinetic_energy_and_motion": "Ga 68%, As 32%"}, {"frequency_cm-1": 105, "symmetry": "Au", "allowed_in": "neither Raman nor infrared", "gruneisen_parameter": -0.3, "slope_cm-1_per_GPa": -0.5, "kinetic_energy_and_motion": "As 54%, Ga 46%"}, {"frequency_cm-1": 161, "symmetry": "Tg", "allowed_in": "Raman", "gruneisen_parameter": 1.5, "slope_cm-1_per_GPa": 3.5, "kinetic_energy_and_motion": "As 55%, Ga 45%"}, {"frequency_cm-1": 167, "symmetry": "Tu", "allowed_in": "infrared", "gruneisen_parameter": 1.3, "slope_cm-1_per_GPa": 3.2, "kinetic_energy_and_motion": "As 53%, Ga 47%"}, {"frequency_cm-1": 208, "symmetry": "Tg", "allowed_in": "Raman", "gruneisen_parameter": 1.59, "slope_cm-1_per_GPa": 4.9, "kinetic_energy_and_motion": "Ga 55%, As 45%; stretches Ga–As"}, {"frequency_cm-1": 216, "symmetry": "Tu", "allowed_in": "infrared", "gruneisen_parameter": 1.52, "slope_cm-1_per_GPa": 4.8, "kinetic_energy_and_motion": "As 52%, Ga 48%; stretches Ga–As"}, {"frequency_cm-1": 226, "symmetry": "Eg", "allowed_in": "Raman", "gruneisen_parameter": 1.99, "slope_cm-1_per_GPa": 6.6, "kinetic_energy_and_motion": "As 58%, Ga 42%; stretches Ga–As"}, {"frequency_cm-1": 233, "symmetry": "Tu", "allowed_in": "infrared", "gruneisen_parameter": 1.78, "slope_cm-1_per_GPa": 6.1, "kinetic_energy_and_motion": "As 57%, Ga 43%; stretches Ga–As"}, {"frequency_cm-1": 238, "symmetry": "Eu", "allowed_in": "neither Raman nor infrared", "gruneisen_parameter": 1.92, "slope_cm-1_per_GPa": 6.7, "kinetic_energy_and_motion": "As 68%, Ga 32%; stretches Ga–As"}, {"frequency_cm-1": 244, "symmetry": "Tg", "allowed_in": "Raman", "gruneisen_parameter": 1.49, "slope_cm-1_per_GPa": 5.3, "kinetic_energy_and_motion": "As 67%, Ga 33%; stretches Ga–As"}, {"frequency_cm-1": 245, "symmetry": "Ag", "allowed_in": "Raman", "gruneisen_parameter": 0.49, "slope_cm-1_per_GPa": 1.8, "kinetic_energy_and_motion": "As 51%, Ga 49%; stretches Ga–As"}, {"frequency_cm-1": 249, "symmetry": "Au", "allowed_in": "neither Raman nor infrared", "gruneisen_parameter": 0.56, "slope_cm-1_per_GPa": 2.0, "kinetic_energy_and_motion": "Ga 54%, As 46%; stretches Ga–As"}, {"frequency_cm-1": 252, "symmetry": "Tu", "allowed_in": "infrared", "gruneisen_parameter": 0.57, "slope_cm-1_per_GPa": 2.1, "kinetic_energy_and_motion": "Ga 55%, As 45%; stretches Ga–As"}, {"frequency_cm-1": 254, "symmetry": "Tg", "allowed_in": "Raman", "gruneisen_parameter": 0.78, "slope_cm-1_per_GPa": 2.9, "kinetic_energy_and_motion": "Ga 50%, As 50%; stretches Ga–As"}], "bulk_modulus_GPa": 68}, "measured": ["Measured on GaAs (F-43m): bulk modulus 76 GPa (polycrystal, 298 K).", "Measured on GaAs (F-43m): bulk modulus 78 GPa (single crystal, undoped, ultrasound).", "Measured on GaAs (phase not stated): bulk modulus 75.5 GPa (298 K, cubic, from single-crystal elastic constants)."], "ground_state": {"method": "r²SCAN", "program": "dft", "energy_above_hull_meV_per_atom": 164, "magnetic_order": "none"}, "notes_on_the_results": {"notes": ["If it's really a metal, free electrons largely hide the infrared lines.", "A separate calculation of its harmonic spectrum, by frozen waves, found no imaginary mode at its own wavevectors.", "The remaining notes are on the crystal's structure and ground state.", "The crystal lies 164 meV per atom above another structure of this formula, a measured one (COD 9008845) in space group F-43m.", "The ground state's bands, in r²SCAN, touch or overlap only slightly, and that functional can close a real gap."]}, "run_times": {"this_property": ["r²SCAN relaxation in a fixed cell, 3 runs (16 atoms, 250 k-points): from 7 s (1 step) to 15 s (3 steps) on 16 vCPUs (AMD EPYC), summing to 36 s.", "r²SCAN DFPT Γ-point phonons with their ground state, 3 runs (16 atoms, 250 k-points): 10 to 11 min each on 16 vCPUs (AMD EPYC), summing to 32 min.", "Together these used 8.6 vCPU-hours."]}}